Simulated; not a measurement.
{"formula": "FeF2", "space_group": "P4_2/mnm", "property": "relaxed structure and ground state", "method": {"name": "B3LYP", "program": "dft", "in_general": "The crystal is relaxed with density functional theory in a plane-wave PAW code, using B3LYP, a hybrid functional that was fitted to molecules, with a fifth of exact exchange, with spin. DFT starts from a learned potential's guess (PET-MAD or PET-OMat) where that lies near the starting structure, and from the starting structure too where the guess goes far. A few collinear magnetic orders are tried wherever a moment survives, and the relaxation keeps the starting symmetry unless such an order lowers it. All this is at 0 K, for perfectly ordered crystals, without zero-point energy, spin–orbit coupling, a Hubbard U or long-range dispersion forces. Here r²SCAN relaxes each crystal first and searches its magnetic orders. B3LYP then relaxes it again on a coarser k-mesh, and its energy is corrected to the usual mesh by the change that r²SCAN shows between the two. In HSE06, where we tested it, that leaves an error of about 2 meV per atom in an insulator, and up to 20 in a metal. Where both functionals give a crystal no moments and a gap of over 0.15 eV, and r²SCAN shows that the coarser mesh displaces its structure, that is corrected in the same way."}, "values": {"volume_Å3_per_atom": 12.54, "density_g_per_cm3": 4.14, "formation_energy_eV_per_atom": -2.68, "band_gap_eV": 3.84, "least_direct_gap_eV": 4.06, "magnetic_order": "antiferromagnetic", "net_spin_moment_μB_per_formula_unit": 0.0, "largest_atomic_spin_moment_μB": 3.44}, "structure": {"cell": {"a": 4.75, "c": 3.335}, "sites": [["Fe", "2a", 0, 0, 0], ["F", "4f", 0.2983, 0.2983, 0]], "relaxed_in": "B3LYP", "starting_structure": "a measured one from the Crystallography Open Database", "before_relaxation": {"space_group": "P4_2/mnm", "cell": {"a": 4.695, "c": 3.31}, "sites": [["Fe", "2a", 0, 0, 0], ["F", "4f", 0.301, 0.301, 0]]}}, "measured": ["Measured at an unlisted temperature: a = 4.695 Å and c = 3.310 Å (Baur and Khan, Acta Crystallographica B, 1971; COD 9007536). The relaxed volume is 3.1% larger. In the measured cell, the relaxed fractional coordinates put every atom within 0.02 Å of its measured place."], "notes_on_the_results": {"notes": ["Relaxed FeF₂: space group P4_2/mnm, 6 atoms in the primitive cell, 12.54 Å³ per atom, 4.14 g/cm³", "Neighbours: Fe has 6 F (2 at 2.00 and 4 at 2.15 Å) [FeF₆ octahedron, angles 78 to 102°]. F has 3 Fe (1 at 2.00 and 2 at 2.15 Å). The shortest Fe–Fe distance is 3.33 Å.", "Formation energy: −2.680 eV per atom, from ferromagnetic bcc Fe (space group Im-3m) and F₂ molecules.", "Magnetism: antiferromagnetic, with no net moment. Spins are parallel out to 3.33 Å, and opposed in all of the Fe–Fe pairs at 3.75 Å and in none at 4.75 Å. The spins form alternating (100) layers, 2.4 Å apart. The moments within atomic spheres, whose radii are about 0.4 of each atom's shortest bond and so grow with it, are Fe ±3.44 μB. r²SCAN searched the magnetic orders from nine collinear starts, and its best with opposed spins was then relaxed in B3LYP, as were parallel spins. In B3LYP it lies 26 meV per Fe below them. In r²SCAN itself, the best order with opposed spins lies 34 meV per Fe below parallel spins.", "r²SCAN had relaxed the crystal to 12.01 Å³ per atom.", "Band gap (B3LYP): 3.84 eV, indirect, from R to Γ. The least direct gap is 4.06 eV, at Γ. On this structure r²SCAN's gap is 1.24 eV, and direct, at A."]}, "run_times": {"this_calculation": ["r²SCAN single point, 20 runs: from 1 s (6 atoms, 72 k-points, light settings) to 72 s (24 atoms, 32 k-points, spin-polarised, light settings) on 4 vCPUs, summing to 4.4 min.", "r²SCAN relaxation (6 atoms, 175 k-points, spin-polarised, 6 steps): 20 s on 4 vCPUs (Intel Xeon).", "r²SCAN relaxation (6 atoms, 504 k-points, spin-polarised, 6 steps): 23 s on 16 vCPUs (Intel Xeon).", "B3LYP single point, 4 runs (6 atoms, 64 k-points, spin-polarised): 10 to 13 s each on 16 vCPUs (AMD EPYC), summing to 45 s.", "PBEsol+U single point, 4 runs (6 atoms, 54 k-points, spin-polarised): 2 to 4 s each on 4 vCPUs, summing to 11 s.", "PBEsol+U search for the lowest filling of the orbitals, 2 runs (6 atoms, 54 k-points, spin-polarised, light settings): 5 to 7 s each on 4 vCPUs (AMD EPYC).", "B3LYP relaxation, 2 runs (6 atoms, 64 k-points, spin-polarised, 5 steps): 48 to 80 s each on 16 vCPUs (AMD EPYC).", "r²SCAN single point with band energies, 2 runs (6 atoms, 504 k-points, spin-polarised): 17 s (bands at 18 k-points) and 22 s (bands at 143 k-points) on 4 vCPUs (AMD EPYC).", "B3LYP single point with band energies (6 atoms, 108 k-points, bands at 2 k-points, spin-polarised): 45 s on 16 vCPUs (Intel Xeon).", "Together these used 87 vCPU-minutes."]}}